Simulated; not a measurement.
{"formula": "Ti2Ni2Cu3", "space_group": "C2/m", "property": "relaxed structure and formation energy", "method": {"name": "r²SCAN", "program": "dft", "known_error": "On alloys and other crystals with few anions or none in our tests, it missed measured formation enthalpies by 0.05 eV per atom and volumes by 1.5% on average. Its competing phases and elements may have used any of our builds. Put on one zero, their energies agreed within 0.13 meV per atom in nine of ten, but about one magnetic run in fifty ended in another state."}, "notes": ["A learned potential took the relaxation's first steps, and DFT finished it. No distortion of lower symmetry was looked for, except any that an order of spins or orbitals brings, so the crystal may be unstable against one.", "The hull is built from a list of measured and predicted phases of these elements, in the same method. Most of those were relaxed by a learned potential and then loosely by DFT, which in a few left the potential's cell as it was.", "In our tests the cohesive energies of 22 transition metals missed by 0.4 eV per atom on average, and a compound carries its elements' errors in proportion.", "The states at the Fermi level are averaged over about 0.1 eV.", "A label such as Cu1 counts that element's sites, in the structure's order.", "The formation energy is relative to ω-Ti (lower in r²SCAN than its usual form), ferromagnetic fcc Ni and fcc Cu.", "Our list of phases has no other structure of this formula, so none was compared."], "structure": {"cell": {"a": 8.344, "b": 3.43, "c": 6.097, "beta": 96.38}, "sites": [["Ti", "4i", 0.4168, 0, 0.291], ["Ni", "4i", 0.1389, 0, 0.43], ["Cu", "2a", 0, 0, 0], ["Cu", "4i", 0.2957, 0, 0.8617]], "relaxed_in": "r²SCAN", "before_relaxation": {"source": "a calculated one from the Alexandria database", "space_group": "C2/m", "cell": {"a": 8.434, "b": 3.463, "c": 6.159, "beta": 96.34}, "sites": [["Ti", "4i", 0.4172, 0, 0.2915], ["Ni", "4i", 0.1386, 0, 0.4299], ["Cu", "2a", 0, 0, 0], ["Cu", "4i", 0.2955, 0, 0.8617]]}}, "values": {"formation_energy_eV_per_atom": -0.23, "energy_above_hull_meV_per_atom": 35, "cohesive_energy_eV_per_atom": 4.57, "band_gap_eV": 0.0, "states_at_fermi_level_per_eV_per_atom": 0.44, "unenhanced_sommerfeld_coefficient_mJ_per_K2_per_mol_of_atoms": 1.05, "density_g_per_cm3": 7.73, "volume_Å3_per_atom": 12.39, "magnetic_order": "none", "dimensions_of_bonding": 3, "is_polar": false, "nearest_neighbours_Å": {"Cu–Cu": 2.5, "Ti–Ni": 2.5}, "neighbours": {"Ti": "5 Ni (2 at 2.50, 1 at 2.56 and 2 at 2.60 Å), 6 Cu at 2.57 to 2.70 Å and 1 Ti at 2.76 Å [cuboctahedron]", "Ni": "5 Ti (2 at 2.50, 1 at 2.56 and 2 at 2.60 Å), 3 Ni (1 at 2.56 and 2 at 2.60 Å) and 4 Cu (2 at 2.57, 1 at 2.75 and 1 at 2.81 Å) [cuboctahedron]", "Cu1": "6 Cu (4 at 2.50 and 2 at 2.70 Å), 4 Ti at 2.62 Å and 2 Ni at 2.75 Å [cuboctahedron]", "Cu2": "5 Cu (2 at 2.50, 2 at 2.58 and 1 at 2.70 Å), 4 Ti (2 at 2.57, 1 at 2.67 and 1 at 2.70 Å) and 3 Ni (2 at 2.57 and 1 at 2.81 Å) [cuboctahedron]"}, "lowest_mixture_of_other_formulas": [{"formula": "TiNiCu", "space_group": "I4mm", "share_of_atoms": 0.857, "formation_energy_eV_per_atom": -0.309, "structure_is_from": "the Materials Project"}, {"formula": "Cu", "share_of_atoms": 0.143}], "energy_above_that_mixture_meV_per_atom": 35}, "notes_on_the_results": {"notes": ["The relaxed crystal is itself among the listed phases, one from Alexandria.", "No lower state came from starting with parallel or opposed spins."]}, "run_times": {"relaxation_and_ground_state": ["The learned potential PET-OMat, first guess at the structure, which DFT may not use (7 atoms): 12 s on 4 vCPUs (AMD EPYC).", "r²SCAN single point, 8 runs (7 atoms): from 10 s (400 k-points, light settings) to 28 s (980 k-points) on 4 vCPUs (AMD EPYC), summing to 2.4 min.", "r²SCAN single point, 4 runs (14 atoms, 200 k-points, spin-polarised, light settings): 15 to 21 s each on 16 vCPUs (AMD EPYC), summing to 73 s.", "r²SCAN relaxation (7 atoms, 450 k-points, 6 steps): 11 s on 16 vCPUs (AMD EPYC).", "r²SCAN single point with band energies (7 atoms, 576 k-points, bands at 644 k-points): 14 s on 16 vCPUs (AMD EPYC).", "Together these used 36 vCPU-minutes."]}}